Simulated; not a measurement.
{"series": "HfCl2*, on the clean faces of conductors", "what_changes": "the face", "about": "These values are gathered from the members' own records, and the series may have further members that aren't given here. A pair of members is compared in the methods that have both. The methods disagree on it if two put it in opposite orders, each by more than any stated margin, and it's otherwise too close to tell if one is within that margin. Signs are counted likewise. A percentage is null where the mean size is within the margin. Agreement between methods doesn't show that they're right.", "quantities": [{"quantity": "the energy of Hf(solid) + 2 HCl(g) → HfCl2* + H2(g), in eV", "methods_and_checks": ["Plane-wave PAW DFT. rev-vdW-DF2 made the structures and vibrations, from starts that learned potentials proposed, and r²SCAN+rVV10, optB88-vdW and RPBE are single points on those structures. optB88-vdW is close kin to rev-vdW-DF2, so their agreement shows little, and RPBE has no dispersion, so it binds large fragments too weakly. A star marks what is adsorbed. Each fragment is alone in its cell on a clean face, where a film that grows is crowded and rough. Energies are electronic, with no zero-point energy unless they say so. Against 9 binding energies of H, O and small molecules on Ru, Rh and Ir, derived from measurements, the mean absolute error was 0.33 eV (29% of the mean size) in rev-vdW-DF2, 0.49 (43%) in r²SCAN+rVV10, 0.33 (29%) in optB88-vdW and 0.29 (25%) in RPBE. In rev-vdW-DF2, all of them were too strong. RPBE's error is mostly that of NH₃ and two alkanes, which it binds too weakly or not at all. In rev-vdW-DF2, 7 differences between them of over 0.2 eV (0.61 on average) were 25% off, and 100% had the right sign. So rev-vdW-DF2 missed our pass mark (0.2 eV and 25%, with differences under 50% off and 85% right in sign). Trends between faces are barely tested. No measured case had a halogen, a precursor or a large ligand, or was on Mo or a compound. In all 26 whole reactions that were checked against tabulated enthalpies (of metal halides, carbonyls and RuO₄), all four methods put the way from the gaseous precursor to the film too far uphill, by a mean 1.6 to 1.9 eV a molecule (47% to 57% of the mean size). Their spread doesn't show this error, and how it's shared among the steps is unknown."], "members": [{"member": "HfN(100)", "rev-vdW-DF2": -4.24, "r²SCAN+rVV10": -4.69, "optB88-vdW": -4.52, "RPBE": -3.33}, {"member": "HfSi(210)", "rev-vdW-DF2": -4.09, "r²SCAN+rVV10": -4.31, "optB88-vdW": -4.21, "RPBE": -3.32}], "agreement": {"margin": 0.05, "all methods but RPBE": {"on_each_member's_sign": {"agree": 2, "disagree": 0}, "on_each_pair's_order": {"agree": 1, "disagree": 0}}, "all methods": {"on_each_member's_sign": {"agree": 2, "disagree": 0}, "on_each_pair's_order": {"agree": 0, "disagree": 0, "too_close_to_tell": 1}}, "r²SCAN+rVV10 against rev-vdW-DF2": {"on_each_member's_sign": {"agree": 2, "disagree": 0}, "on_each_pair's_order": {"agree": 1, "disagree": 0}, "mean_difference": -0.335, "mean_absolute_difference_as_percent_of_the_mean_size": 8.0, "mean_absolute_difference_in_changes_between_members_as_percent_of_their_mean_size": 153.3}, "optB88-vdW against rev-vdW-DF2": {"on_each_member's_sign": {"agree": 2, "disagree": 0}, "on_each_pair's_order": {"agree": 1, "disagree": 0}, "mean_difference": -0.2, "mean_absolute_difference_as_percent_of_the_mean_size": 4.8, "mean_absolute_difference_in_changes_between_members_as_percent_of_their_mean_size": 106.7}, "RPBE against rev-vdW-DF2": {"on_each_member's_sign": {"agree": 2, "disagree": 0}, "on_each_pair's_order": {"agree": 0, "disagree": 0, "too_close_to_tell": 1}, "mean_difference": 0.84, "mean_absolute_difference_as_percent_of_the_mean_size": 20.2, "mean_absolute_difference_in_changes_between_members_as_percent_of_their_mean_size": 93.3}}}]}